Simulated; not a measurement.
{"formula": "C14H18Cl2N6O6", "space_group": "P-1", "property": "electric field gradients and quadrupole couplings", "method": {"name": "r²SCAN+rVV10", "program": "dft", "known_error": "In our tests on 74 crystals, 83 quadrupole couplings of various elements lay typically 10% from the measured ones, and within 25% four times in five, though small ones can be far off."}, "notes": ["The gradients are for atoms at rest. Vzz is the tensor's principal value of largest size. A coupling is the size of eQVzz/h, for the isotope's tabulated quadrupole moment Q (Stone, IAEA, INDC(NDS)-0833, 2021). A site's number counts its element's sites in the structure's order.", "Our tests had no ²H, and no ¹⁴N in a molecule. Where water or a CH₃, NH₃ or NH₄ group turns, a measured coupling is an average, and can be far smaller.", "The remaining notes are on the crystal's structure and ground state.", "In a crystal of molecules, the gap in r²SCAN+rVV10 was typically 35 to 45% narrower than by G₀W₀ in our tests."], "caution": "Some of these results are doubtful; see the notes after them.", "structure": {"cell": {"a": 4.949, "b": 8.434, "c": 10.684, "alpha": 81.01, "beta": 88.53, "gamma": 87.71}, "sites": [["C", "2i", 0.0005, 0.3084, 0.1585], ["C", "2i", 0.0856, 0.0122, 0.5553], ["C", "2i", 0.1025, 0.4579, 0.3085], ["C", "2i", 0.2143, 0.5913, 0.8829], ["C", "2i", 0.2511, 0.4585, 0.8186], ["C", "2i", 0.2972, 0.8804, 0.5872], ["C", "2i", 0.4853, 0.2136, 0.7974], ["H", "2i", 0.0397, 0.9823, 0.3594], ["H", "2i", 0.185, 0.1273, 0.5378], ["H", "2i", 0.2145, 0.5751, 0.449], ["H", "2i", 0.3406, 0.6108, 0.9595], ["H", "2i", 0.31, 0.1396, 0.8198], ["H", "2i", 0.3336, 0.8484, 0.1618], ["H", "2i", 0.4072, 0.3978, 0.4332], ["H", "2i", 0.4035, 0.1881, 0.3], ["H", "2i", 0.4906, 0.7553, 0.3049], ["O", "2i", 0.3158, 0.7602, 0.5357], ["O", "2i", 0.4553, 0.3562, 0.8558], ["O", "2i", 0.4615, 0.9067, 0.6761], ["N", "2i", 0.0961, 0.4318, 0.726], ["N", "2i", 0.1607, 0.3261, 0.2528], ["N", "2i", 0.2535, 0.4781, 0.4058], ["Cl", "2i", 0.075, 0.1424, 0.0843]], "relaxed_in": "r²SCAN+rVV10", "starting_structure": "a measured one from the Crystallography Open Database"}, "values": {"sites": {"C1": {"Vzz_1e21_V_per_m2": -3.2, "asymmetry": 0.26}, "C2": {"Vzz_1e21_V_per_m2": 0.87, "asymmetry": 0.64}, "C3": {"Vzz_1e21_V_per_m2": 2.39, "asymmetry": 0.32}, "C4": {"Vzz_1e21_V_per_m2": -0.64, "asymmetry": 0.82}, "C5": {"Vzz_1e21_V_per_m2": -3.09, "asymmetry": 0.63}, "C6": {"Vzz_1e21_V_per_m2": 4.05, "asymmetry": 0.78}, "C7": {"Vzz_1e21_V_per_m2": 5.15, "asymmetry": 0.05}, "H1": {"Vzz_1e21_V_per_m2": 2.7, "asymmetry": 0.04, "isotope": "2H", "quadrupole_coupling_size_MHz": 0.187, "highest_NQR_line_MHz": 0.142}, "H2": {"Vzz_1e21_V_per_m2": 2.72, "asymmetry": 0.04, "isotope": "2H", "quadrupole_coupling_size_MHz": 0.188, "highest_NQR_line_MHz": 0.143}, "H3": {"Vzz_1e21_V_per_m2": 3.5, "asymmetry": 0.17, "isotope": "2H", "quadrupole_coupling_size_MHz": 0.242, "highest_NQR_line_MHz": 0.192}, "H4": {"Vzz_1e21_V_per_m2": 2.85, "asymmetry": 0.11, "isotope": "2H", "quadrupole_coupling_size_MHz": 0.197, "highest_NQR_line_MHz": 0.153}, "H5": {"Vzz_1e21_V_per_m2": 2.76, "asymmetry": 0.09, "isotope": "2H", "quadrupole_coupling_size_MHz": 0.191, "highest_NQR_line_MHz": 0.147}, "H6": {"Vzz_1e21_V_per_m2": 2.83, "asymmetry": 0.09, "isotope": "2H", "quadrupole_coupling_size_MHz": 0.196, "highest_NQR_line_MHz": 0.151}, "H7": {"Vzz_1e21_V_per_m2": 3.2, "asymmetry": 0.21, "isotope": "2H", "quadrupole_coupling_size_MHz": 0.221, "highest_NQR_line_MHz": 0.177}, "H8": {"Vzz_1e21_V_per_m2": 1.96, "asymmetry": 0.18, "isotope": "2H", "quadrupole_coupling_size_MHz": 0.135, "highest_NQR_line_MHz": 0.108}, "H9": {"Vzz_1e21_V_per_m2": 2.75, "asymmetry": 0.09, "isotope": "2H", "quadrupole_coupling_size_MHz": 0.19, "highest_NQR_line_MHz": 0.147}, "O1": {"Vzz_1e21_V_per_m2": -14.2, "asymmetry": 0.22, "isotope": "17O", "quadrupole_coupling_size_MHz": 8.82, "highest_NQR_line_MHz": 2.62}, "O2": {"Vzz_1e21_V_per_m2": 16.4, "asymmetry": 0.5, "isotope": "17O", "quadrupole_coupling_size_MHz": 10.1, "highest_NQR_line_MHz": 2.91}, "O3": {"Vzz_1e21_V_per_m2": 12.4, "asymmetry": 0.13, "isotope": "17O", "quadrupole_coupling_size_MHz": 7.69, "highest_NQR_line_MHz": 2.3}, "N1": {"Vzz_1e21_V_per_m2": -7.3, "asymmetry": 0.46, "isotope": "14N", "quadrupole_coupling_size_MHz": 3.61, "highest_NQR_line_MHz": 3.12}, "N2": {"Vzz_1e21_V_per_m2": 5.33, "asymmetry": 0.95, "isotope": "14N", "quadrupole_coupling_size_MHz": 2.64, "highest_NQR_line_MHz": 2.61}, "N3": {"Vzz_1e21_V_per_m2": -7.43, "asymmetry": 0.32, "isotope": "14N", "quadrupole_coupling_size_MHz": 3.67, "highest_NQR_line_MHz": 3.05}, "Cl": {"Vzz_1e21_V_per_m2": 34.2, "asymmetry": 0.15, "Vzz_axis": "towards a neighbouring C", "isotope": "35Cl", "quadrupole_coupling_size_MHz": 67.6, "highest_NQR_line_MHz": 33.9}}}, "ground_state": {"method": "r²SCAN+rVV10", "program": "dft", "energy_above_hull_meV_per_atom": 219, "magnetic_order": "none"}, "notes_on_the_results": {"notes": ["By Löwdin's projections, Cl's p orbital along the axis of Vzz holds 1.28 electrons, and the two across it 1.93 each on average. These counts move charge from anions to cations, so they compare only between sites with like neighbours, and to about 0.03 electron. In our tests such counts followed large changes of a gradient, but not always those of about 10%.", "Where the asymmetry is near 1, Vzz's sign and axis say little."]}, "run_times": {"this_property": ["r²SCAN+rVV10 single point with electric field gradients (46 atoms, 96 k-points): 18 s on 16 vCPUs (AMD EPYC).", "r²SCAN+rVV10 single point (46 atoms, 96 k-points): 26 s on 16 vCPUs (AMD EPYC).", "Together these used 12 vCPU-minutes."]}}